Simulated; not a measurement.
{"formula": "C10H14MnN8O2", "space_group": "P-1", "property": "magnetic ground state among collinear orders", "method": {"name": "r²SCAN+rVV10", "program": "dft", "known_error": "On insulators without a U in our tests, it told rightly whether a magnet has a net moment or is an antiferromagnet in 124 of 135, missed measured ordered moments by 0.4 μB on average, and gave an order to 9 of 22 that really have none. Its competing phases and elements may have used any of our builds. Put on one zero, their energies agreed within 0.13 meV per atom in nine of ten, but about one magnetic run in fifty ended in another state."}, "notes": ["The moments are spins alone, and a site's is that within a sphere whose radius is about 0.4 of its atom's shortest bond.", "Without a U, the gap in r²SCAN+rVV10 of a compound with moments on an open d shell can be several times too narrow."], "caution": "Some of these results are doubtful; see the notes after them.", "structure": {"cell": {"a": 6.258, "b": 7.392, "c": 8.09, "alpha": 99.92, "beta": 104.8, "gamma": 103.12}, "sites": [["Mn", "1a", 0, 0, 0], ["C", "2i", 0.1485, 0.8062, 0.535], ["C", "2i", 0.2075, 0.634, 0.9068], ["C", "2i", 0.2476, 0.3314, 0.871], ["C", "2i", 0.423, 0.6853, 0.4059], ["C", "2i", 0.453, 0.1246, 0.2914], ["O", "2i", 0.2485, 0.1277, 0.2636], ["N", "2i", 0.1607, 0.771, 0.964], ["N", "2i", 0.2365, 0.1774, 0.8934], ["N", "2i", 0.2684, 0.4946, 0.8317], ["N", "2i", 0.3816, 0.7931, 0.5564], ["H", "2i", 0.0295, 0.6635, 0.5077], ["H", "2i", 0.0955, 0.8698, 0.4245], ["H", "2i", 0.1421, 0.8947, 0.6546], ["H", "2i", 0.3233, 0.5347, 0.3735], ["H", "2i", 0.3945, 0.3044, 0.5627], ["H", "2i", 0.3696, 0.7431, 0.2914], ["H", "2i", 0.5103, 0.0497, 0.1891]], "relaxed_in": "r²SCAN+rVV10", "starting_structure": "a measured one from the Crystallography Open Database"}, "values": {"magnetic_order": "antiferromagnetic", "kind_of_order_is_decided_in_this_method": true, "net_moment_μB_per_formula_unit": 0.0, "site_moments_μB": {"Mn": [4.19, -4.19]}, "list_of_orders": [{"order": "the ground state's order (spins opposed in none of the Mn–Mn pairs at 6.26 Å, all at 7.39 Å and all at 8.09 Å)", "energy_meV_per_magnetic_atom": -2.0}, {"order": "spins opposed in none of the Mn–Mn pairs at 6.26 Å, all at 7.39 Å and none at 8.09 Å", "energy_meV_per_magnetic_atom": -2.0}, {"order": "spins opposed in all of the Mn–Mn pairs at 6.26 Å, all at 7.39 Å and all at 8.09 Å", "energy_meV_per_magnetic_atom": -2.0}, {"order": "spins opposed in all of the Mn–Mn pairs at 6.26 Å, all at 7.39 Å and none at 8.09 Å", "energy_meV_per_magnetic_atom": -2.0}, {"order": "parallel spins", "energy_meV_per_magnetic_atom": 0}]}, "ground_state": {"method": "r²SCAN+rVV10", "program": "dft", "energy_above_hull_meV_per_atom": 222}, "notes_on_the_results": {"notes": ["By their coarse meshes of k-points, the list's energies can be several meV off.", "Its volume ends 7% smaller than in the measured structure from which it began. The calculation leaves out thermal and zero-point expansion.", "Spins are parallel out to 6.26 Å, and opposed in all of the Mn–Mn pairs at 7.39 Å and in all at 8.09 Å. The spins form alternating (0 1 −1) layers, 5.9 Å apart. With its spins parallel, the net moment is 5.00 μB per formula unit, which counts the spin outside the spheres too.", "This is the lowest state found from eight collinear starts. The list's distances and energies, per Mn, are from rougher runs with fewer k-points, on the structure relaxed from parallel spins. With the full k-points, and relaxed only where that promised a gain, this state lies 2.0 meV per Mn below parallel spins. Relaxing this order promised next to no gain, so its structure is the one to which the parallel start relaxed. The list leaves out further states, from −0.1 up.", "Holding a net 1 μB per Mn in place of 5 costs 1.9 eV with no atom moved, so that wasn't relaxed. Holding a net 3 μB per Mn in place of 5 costs 1.7 eV with no atom moved, so that wasn't relaxed."]}}